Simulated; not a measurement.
{"formula": "CaSc2Te4", "space_group": "P2/m", "property": "orbital make-up of the electronic states", "method": {"name": "r²SCAN+rVV10, with Löwdin's projections of the states", "program": "our DFT code", "known_error": "In our tests on 61 crystals, our DFT code and VASP agreed within 0.05 eV on a centre and 1 point on a share nine times in ten, but another choice of orbitals often changes a share by 10 to 60% of itself, and typically moves a centre by 0.1 eV, or by 0.3 for an early metal's d and 0.7 for a metal's p."}, "notes": ["Our DFT code projects the states on free atoms' orbitals, made orthogonal by Löwdin's method, and our own script averages over energy, so counts and shares are approximate.", "A shell's centre is the mean energy of the middle 80% of its filled states, over all its element's atoms, and its marks are the means around their 10% and 90% points. Its count includes its share of the bonds, so a formally empty shell has one too.", "Energies are from the valence-band top, and states are counted down to −17 eV. A shell may have gaps between its marks, so its centre is a mean and needn't be a level. Weight in a distant band can pull a mark far out, and the centre too.", "The shares of the highest filled and the lowest empty state are means over any states that are degenerate with them. Those within 0.3 eV can differ, since a flatter band nearby can outweigh that state.", "The rest of the states lies in shells that aren't named, such as most elements' outer s, or in no orbital, as between the atoms. Most metals' empty p shells aren't projected on, so their neighbours' counts and shares take in part of that weight.", "The empty d shell of Ca is projected on for the shares, and not for the counts.", "The d shells of Ca and Sc are wide enough to take in part of the neighbours' states, so their weight in the filled states can be too high.", "These states are calculated without spin–orbit coupling, which would split Te 5p, and could mix or swap the make-up of the band edges.", "The remaining notes are on the crystal's structure and ground state.", "The ground state's two gaps alone don't show whether spin–orbit coupling has inverted the bands.", "With spin–orbit coupling a gap in r²SCAN+rVV10 is usually too narrow, unless the bands are inverted, so it needn't be nearer the real one than the gap without."], "caution": "The crystal's structure or ground state is in some doubt; see the notes after the results.", "values": {"filled_shells": {"Sc 3d": {"electrons_per_atom": 1.7, "centre_eV": null, "lower_mark_eV": null, "upper_mark_eV": -1.3}, "Te 5s": {"electrons_per_atom": 1.8, "centre_eV": -10.87, "lower_mark_eV": -11.5, "upper_mark_eV": -9.9}, "Te 5p": {"electrons_per_atom": 4.8, "centre_eV": -2.46, "lower_mark_eV": -3.9, "upper_mark_eV": -1.1}}, "shares_within_0.3_eV_of_the_valence_band_top_percent": {"Te 5p": 92, "Sc 3d": 5, "Ca 3d": 2, "the rest": 1}, "shares_within_0.3_eV_of_the_conduction_band_bottom_percent": {"Sc 3d": 73, "Ca 3d": 16, "Te 5p": 5, "the rest": 6}, "shares_of_the_highest_filled_state_percent": {"Te 5p": 99, "the rest": 1}, "shares_of_the_lowest_empty_state_percent": {"Sc 3d": 71, "Ca 3d": 20, "Te 5p": 2, "the rest": 6}}, "structure": {"cell": {"a": 7.175, "b": 4.211, "c": 7.577, "beta": 107.71}, "sites": [["Ca", "1a", 0, 0, 0], ["Sc", "1f", 0, 0.5, 0.5], ["Sc", "1g", 0.5, 0, 0.5], ["Te", "2m", 0.2457, 0, 0.7289], ["Te", "2n", 0.2647, 0.5, 0.2661]], "relaxed_in": "r²SCAN+rVV10", "starting_structure": "a calculated one, made by putting other elements into a structure from the Materials Project or the Crystallography Open Database and relaxing it with the learned potential PET-OMat"}, "ground_state": {"method": "r²SCAN+rVV10", "program": "our DFT code", "energy_above_hull_meV_per_atom": 19, "magnetic_order": "none"}, "notes_on_the_results": {"notes": ["Part of Sc 3d lies far down, among the s bands, which pull its lower mark down to −7.0 eV, and can pull its centre too, which comes out at −2.43 eV, so neither is given as a value.", "The remaining notes are on the crystal's structure and ground state.", "In r²SCAN+rVV10, a gap as narrow as this crystal's is often half the real one, or less."]}, "run_times": {"this_property": ["Our DFT code, r²SCAN+rVV10 single point with density of states, 2 runs (7 atoms, 140 k-points, 832-point k-mesh for the density of states): 18 to 28 s each on 16 vCPUs (AMD EPYC).", "Of these, the runs added for the analysis of the shells (methods run: r²SCAN+rVV10) used 4.8 vCPU-minutes.", "Of these, the runs added for the analysis of the band edges (methods run: r²SCAN+rVV10) used 7.5 vCPU-minutes.", "A calculation may also rest on runs that weren't added for it."]}}